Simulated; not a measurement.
{"formula": "ZnIn6Ga3", "space_group": "P2_1/c", "property": "plasma frequency and Fermi velocity", "method": {"name": "r²SCAN", "program": "The DFT code and BoltzTraP2 26.3.1", "known_error": "In our tests on 28 metals, its plasma frequencies missed the measured ones by 13% in the median and were mostly too high, most of all in the magnets Fe and FeSn, at 1.7 and 2.6 times the measured."}, "notes": ["BoltzTraP2 interpolated the bands from 7120 irreducible k-points. The sums over the Fermi surface are at 300 K, without spin–orbit coupling. The plasma frequency is Drude's, unscreened. All electrons are taken to have one mean free path λ, which isn't calculated. Correlations that make electrons heavier are left out."], "caution": "The crystal's structure or ground state is in some doubt; see the notes after the results.", "values": {"plasma_frequency_eV": 5.34, "rms_fermi_velocity_1e5_m_per_s": 8.27, "resistivity_times_mean_free_path_1e-16_ohm_m2": 15.3, "lowest_plasma_frequency_eV": 5.05, "highest_plasma_frequency_eV": 5.72, "resistivity_times_mean_free_path_along_best_axis_1e-16_ohm_m2": 13.6, "resistivity_times_mean_free_path_along_worst_axis_1e-16_ohm_m2": 17.1}, "structure": {"cell": {"a": 9.589, "b": 6.683, "c": 11.405, "beta": 140.53}, "sites": [["Zn", "2a", 0, 0, 0], ["In", "4e", 0.0806, 0.1312, 0.6616], ["In", "4e", 0.2793, 0.6051, 0.874], ["In", "4e", 0.412, 0.8811, 0.1808], ["Ga", "2b", 0.5, 0, 0], ["Ga", "4e", 0.177, 0.2621, 0.9672]], "relaxed_in": "r²SCAN", "starting_structure": "a calculated one from the Alexandria database"}, "ground_state": {"method": "r²SCAN", "program": "dft", "energy_above_hull_meV_per_atom": 51, "magnetic_order": "none"}, "notes_on_the_results": {"notes": ["The plasma frequency is 5.72 eV at 6° from a, 5.23 along b and 5.05 at 6° from the normal to the ab plane, with a root mean square of 5.34. On their own k-mesh, these sums have 0.37 states per eV and atom at the Fermi level.", "The resistivity times λ is 13.6 × 10⁻¹⁶ Ω m² at 11° from a, 15.6 along b and 17.1 at 11° from the normal to the ab plane, with a harmonic mean of 15.3.", "The remaining notes are on the crystal's structure and ground state.", "The crystal's relaxation moved far from the starting structure."]}, "run_times": {"this_property": ["r²SCAN single point with band energies, 16 runs (20 atoms, 96 k-points): from 24 s (bands at 53 k-points) to 5.4 min (bands at 1,424 k-points) on 16 vCPUs, summing to 31 min.", "BoltzTraP2, band interpolation and Boltzmann transport, 5 runs (20 atoms): from 5 s (11 bands, 53 irreducible k-points) to 38 s (11 bands, 2,537 irreducible k-points) on 4 vCPUs, summing to 69 s.", "BoltzTraP2, band interpolation and Boltzmann transport (20 atoms, 11 bands, 7,120 irreducible k-points): 2.2 min on 32 vCPUs (AMD EPYC).", "Together these used 9.5 vCPU-hours."]}}